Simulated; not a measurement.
{"material": "P6/mmm YGa₂(0001) on Fm-3m Cu(111)", "family": "joints between two conductors", "design": {"substrate": "Cu", "film": "YGa2", "fit": 1}, "method": "One abrupt interface between two stoichiometric slabs in vacuum, at 0 K, with the film strained to the substrate. Indices are on the axes of each space group's standard setting. Each crystal was relaxed beforehand in r²SCAN+rVV10 in VASP. The learned potential PET-MAD ranked its faces and endings, and with D3 chose the arrangement, and but for magnetic metals and some other magnets set the film's thinning and inner displacements and each slab's far face, which DFT holds as they are. r²SCAN+rVV10 in our DFT code (PAW, 480 eV, dipole correction) relaxed up to 6 Å on each side of the interface, and the same atoms of each slab alone, for up to three pairs of endings. The values are those of the pair with the highest work of separation less the cost of its two cuts, which is the potential's less what the bare slabs gain in DFT.", "check_against_measurements": {"summary": "The works were compared with published values for 30 pairs. The 6 pairs of solid elements, whose values rest on estimated surface energies, were 0.27 J/m² off (root mean square), but the 24 of a metal on a carbide, nitride or boride, mostly measured as liquid drops and then raised by 28% (the median by which the solid metals' calculated surface energies exceed their liquids' measured surface tensions), were 1.3 J/m² too high on average, and their differences hardly beat predicting none (1.15 against 1.26 J/m²). The work functions of 41 faces, nearly all of elements, were 0.31 eV off, and 0.11 eV too low on average. Works between other compounds, and the distance, are unchecked. About a fifth of the library was added after this comparison: most of its magnets, ordered alloys and semimetals, every crystal of over 24 atoms, and those with Pr, Nd or a noble gas.", "properties": {"work of separation": {"bar": "missed, with an error in a change of 1.18 J/m², against a bar of 0.45 and 1.44 for predicting no change", "least_change_taken_as_resolved": "1.45 J/m²"}, "contact potential": {"bar": "missed, with an error in a change of 0.41 eV, against a bar of 0.30 and 0.82 for predicting no change", "least_change_taken_as_resolved": "0.45 eV"}}}, "warnings": ["Nothing tests how far the two crystals would react in time, or whether this interface could be grown. Other faces, endings or oxygen contents can give very different values."], "substrate": {"formula": "Cu", "space_group": "Fm-3m", "lattice_lengths_A": [3.569, 3.569, 3.569], "face": "(111)", "cells_in_the_ending": 1, "outer_planes_before_relaxing": "Cu, Cu at 2.1 Å", "bare_work_function_eV": 4.95}, "film": {"formula": "YGa2", "space_group": "P6/mmm", "lattice_lengths_A": [4.164, 4.164, 4.111], "face": "(0001)", "cells_in_the_ending": 1, "outer_planes_before_relaxing": "Ga₂, Y at 2.1 Å", "on_the_relaxed_bare_face": "each element's outermost atom lies at a depth of 0.0 Å for Ga and 1.5 Å for Y", "note": "The lattice lengths are the unstrained crystal's, and the bare levels the strained film's.", "bare_work_function_eV": 4.0}, "fit": "1 cell of YGa₂(0001) on 3 of Cu(111), with [2-1-10] along [1-21], in 16.6 Å² and 27 atoms; the film is strained by +5.0% and +5.0% in the plane and −7.3% along its normal", "values": {"work_of_separation_J_per_m2": 2.57, "shortest_distance_across_A": 2.55, "contact_potential_eV": -0.95}, "standard_errors": {"work_of_separation_J_per_m2": 0.04, "contact_potential_eV": 0.39, "shortest_distance_across_A": 0.02}, "definitions": {"work_of_separation_J_per_m2": "The energy to part the interface into two relaxed slabs, with the film still strained.", "shortest_distance_across_A": "The shortest distance between an atom of the substrate and one of the film.", "contact_potential_eV": "The film's work function less the substrate's, on the bare faces that join.", "standard_errors": "Rough allowances for tied endings, a field in a slab, charge in r²SCAN's bands or a semimetal's gap on the k-mesh. They aren't statistical, and leave out the method's own error."}, "search": ["the learned potential PET-MAD, with D3's dispersion, relaxed 32 placings of 2 pairs of endings, and has a work of separation of 2.77 J/m² for this one", "YGa₂ ends, before relaxing and in one cell of its face, in Ga₂, Y at 2.1 Å"], "other_endings": ["in the same DFT with YGa₂ ending in Y, Ga₂ at 2.1 Å, which ranks 0.11 J/m² behind: contact potential −1.73 eV and work of separation 2.50 J/m², with a bare work function of 3.22 eV for YGa₂ and Y–Cu nearest across (its joined cell's furthest atom, of Cu, moved 0.20 Å)", "another pair of endings ties with the first, in this ranking or in the potential's alone, so its values could have come first"], "bonding": "shortest distance across 2.55 Å (Ga–Cu, the film's atom first); contacts within 1.17 times their covalent radii and 0.7 Å of both atoms' shortest: Ga–Cu 36.3 per nm² at 2.55–2.56 Å", "structure": {"cell_A": [[0.0, 4.372, 0.0], [-3.786, -2.186, 0.0], [0.0, 0.0, 34.56]], "symbols": "Cu Cu Cu Cu Cu Cu Cu Cu Cu Cu Cu Cu Cu Cu Cu Cu Cu Cu Y Ga Ga Y Ga Ga Y Ga Ga", "substrate_atoms": 18, "positions_from_the_learned_potential_A": [[-1.26, 0.72, 6.54], [-2.52, 1.45, 8.57], [-2.52, 0.0, 10.6], [-1.26, 0.73, 12.64], [-2.52, 1.47, 14.67], [-2.52, 0.01, 16.71], [-2.52, 2.91, 6.54], [-0.0, 1.45, 8.57], [-3.78, 2.19, 10.6], [-2.52, 2.91, 12.63], [-3.78, -0.73, 14.67], [-3.78, -2.18, 16.72], [-3.79, 0.72, 6.54], [-1.26, 3.64, 8.57], [-1.26, 2.19, 10.6], [-3.78, 0.73, 12.64], [-1.27, -0.73, 14.67], [-1.26, 2.19, 16.72], [-2.52, -1.45, 28.02], [-1.25, 0.74, 26.33], [-3.78, 0.73, 26.34], [-2.51, 2.92, 24.38], [-1.25, 0.73, 22.54], [-3.77, 0.73, 22.55], [-2.52, -1.45, 20.53], [-1.26, 0.73, 18.81], [-3.78, 0.73, 18.82]], "relaxed_positions_A": [[-1.26, 0.72, 6.54], [-2.52, 1.45, 8.57], [-2.52, 0.0, 10.6], [-1.25, 0.73, 12.65], [-2.52, 1.47, 14.69], [-2.54, 0.0, 16.73], [-2.52, 2.91, 6.54], [-0.0, 1.45, 8.57], [-3.78, 2.19, 10.6], [-2.52, 2.91, 12.64], [-3.78, -0.73, 14.69], [-3.79, -2.16, 16.74], [-3.79, 0.72, 6.54], [-1.26, 3.64, 8.57], [-1.26, 2.19, 10.6], [-3.78, 0.73, 12.65], [-1.27, -0.73, 14.69], [-1.29, 2.21, 16.74], [-2.53, -1.45, 28.13], [-1.27, 0.74, 26.44], [-3.79, 0.74, 26.45], [-2.52, 2.92, 24.49], [-1.26, 0.74, 22.61], [-3.79, 0.73, 22.62], [-2.52, -1.45, 20.57], [-1.26, 0.73, 18.83], [-3.79, 0.74, 18.83]], "largest_force_eV_per_A": 0.01}, "run_times": ["structure search with the learned potential PET-MAD and D3 (27 atoms): 64 s on 16 vCPUs (AMD EPYC).", "r²SCAN+rVV10 relaxation of a slab in our DFT code, 2 runs (18 to 27 atoms): 13 to 42 s each on 16 vCPUs (AMD EPYC).", "r²SCAN+rVV10 single point of a slab in our DFT code, 2 runs (18 to 27 atoms): 25 to 55 s each on 16 vCPUs (AMD EPYC, Intel Xeon).", "r²SCAN+rVV10 relaxation of a slab in our DFT code, 3 runs (9 to 27 atoms): 30 to 115 s each on 16 vCPUs (AMD EPYC).", "r²SCAN+rVV10 single point of a slab in our DFT code, 3 runs (9 to 27 atoms): 16 to 133 s each on 16 vCPUs (AMD EPYC, Intel Xeon)."]}